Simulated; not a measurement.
{"film": "amorphous WO₃", "gas": "O₂", "method": "Plane-wave PAW DFT in VASP 6.6.1, at Γ, in fixed periodic cells with one neutral molecule or atom of the gas. The learned potential PET-MAD-S 1.6, with D3, proposed the sites and paths, and chose the optimiser's steps. It knows no spin, so it was shown N₂ in place of O₂. The search can therefore miss places where O₂ takes an electron from the film or reacts with it. Any structure here was then relaxed on r²SCAN+rVV10's own forces, with a cutoff of 400 eV and VASP's standard PAW datasets for most non-metals. Those settings also gave the vibrations, and leave multiple bonds such as N₂'s about 1% too long. Energies are single points at those structures, with more accurate datasets and a cutoff of 600 eV, in r²SCAN+rVV10, rev-vdW-DF2, PBE0-D3(BJ) and r²SCAN. The last lacks long-range dispersion, and any of them may prefer another site or path than the first's. O₂ is held in its triplet. Energies have no zero-point or thermal term, unless they say so.", "cells": "The film is modelled by 6 periodic cells, with no surface, which were chosen from 7 for a low energy and a wide gap. First the learned potential PET-MAD-S 1.6 quenched them from the melt at a median of about 70 K/ps, with springs to keep hot anions from pairing. r²SCAN, in an earlier build of our DFT code, then aged each by keeping whichever of over 100 local disturbances lowered it, and r²SCAN+rVV10 relaxed it to zero stress. The cells that are wide enough to use are open ones, with large voids and many terminal O. This case tried 3 of them, with their atoms relaxed again in VASP.", "check_against_measurements": "This case has no verdict of its own. r²SCAN+rVV10's medians, with zero-point energy, were compared with measurements by marks that were set beforehand. For He, Ne, H₂, O₂, Ar and N₂ in plain, melt-quenched amorphous SiO₂ they're 0.07 eV from silica glass's heats of solution on average, and five bind too strongly. That passes the mark of 0.1 eV, but is 64% of their mean size, so it shows little more than that they're small. SiO₂ of ordinary density that was built by bond switching does the same.", "known_errors": "These are in r²SCAN+rVV10, with percentages of the values' mean size. A case's cells scatter by 0.12 eV (33%) on average, as a standard deviation, so a median of five is itself rough. In cells of 22 films, nearly all of light elements, eight k-points, relaxing at the final settings, or single points in a second code (our DFT code) each moved the value by at most 0.006 eV (under 2%) on average, as did eight copies of the cell with one molecule, in the learned potential. A harder search from another seed found a site more than 0.05 eV lower in 1 of 30 cells, by 0.38 eV (57% of that one).", "film_alone": {"atoms_in_a_cell": {"O": 81, "W": 27}, "density_g_per_cm3": 4.88, "median_gap_at_Γ_eV": {"r²SCAN+rVV10": 2.69, "rev-vdW-DF2": 2.37, "PBE0-D3(BJ)": 4.42, "r²SCAN": 2.69}}, "definitions": "A cell's energy of solution is that of moving one molecule or atom from the vacuum to the lowest site found in that cell, and is negative where it binds. The gas has to stay whole, with no new covalent bond, though it may bind to a metal's ion, and H₂O, NH₃, HF and H₂ to any cation. The potential relaxed it from dozens of starts in each cell, and r²SCAN+rVV10 from the lowest few of those. A real film also has rare sites that cells so small lack, which could hold the first of a gas more tightly. The gas's vibrations are harmonic, with the film held. One whose force constant is negative or under 0.05 eV/Å² is listed as soft, and is raised to that wherever it's used. The film's strain energy is that of its atoms as they stand, with the gas taken away, minus the relaxed film's. Two of the film's atoms count as bonded up to 0.33 Å beyond their covalent radii's sum, but not a metal to a metal, Si or Ge, nor two cations that only share an edge. A bond is listed as broken or made only if their distance also changes by more than 0.5 Å.", "cells_with_a_value": 3, "free_gas_in_r²SCAN+rVV10": {"bonds_Å": [1.224], "wavenumbers_per_cm": [1640]}, "median_energy_of_solution_eV": {"r²SCAN+rVV10": -0.31, "rev-vdW-DF2": -0.24, "PBE0-D3(BJ)": -0.22, "r²SCAN": -0.1}, "methods_with_dispersion_agree": {"on_the_sign": true, "spread_eV": 0.09, "as_a_percent_of_r²SCAN+rVV10's": 29}, "r²SCAN+rVV10's_median_with_the_gas's_zero-point_energy_eV": -0.29, "by_cell": {"cell 1": {"energy_above_the_free_gas_eV": {"r²SCAN+rVV10": -0.31, "rev-vdW-DF2": -0.24, "PBE0-D3(BJ)": -0.22, "r²SCAN": -0.1}, "r²SCAN+rVV10": {"zero-point_energy_above_the_free_gas's_eV": 0.02, "gas's_wavenumbers_per_cm": [30, 60, 60, 80, 100, 1630], "gas's_bonds_Å": [1.224], "nearest_contacts_Å": "O···O 2.98, O···O 2.99, O···O 3.04, O···O 3.15, O···O 3.22, O···O 3.26", "gas's_Bader_charge": -0.01, "gas's_share_of_its_free_spin": 0.99, "from_its_centre_to_the_untouched_film's_nearest_atom_Å": 3.03, "film's_largest_move_Å": "O 0.06", "film's_strain_energy_eV": 0.01, "film's_bonds_changed": "none", "gas's_atoms_from_its_centre_Å": "O -0.47 0.35 0.16; O 0.48 -0.35 -0.16", "film's_atoms_within_4_Å_of_that_centre": "O -2.12 -2.12 0.45; O 1.93 2.13 1.37; O 1.41 2.54 -1.35; O -0.95 1.84 -2.45; O 0.26 1.09 3.28; O -2.78 2.17 -0.37; W -2.60 1.23 -2.17; O -3.51 -0.09 -1.09; O -2.05 -0.72 2.99; O -2.24 1.75 2.36"}}, "cell 2": {"energy_above_the_free_gas_eV": {"r²SCAN+rVV10": -0.29, "rev-vdW-DF2": -0.17, "PBE0-D3(BJ)": -0.15, "r²SCAN": -0.09}, "r²SCAN+rVV10": {"zero-point_energy_above_the_free_gas's_eV": 0.04, "gas's_wavenumbers_per_cm": [60, 80, 120, 160, 180, 1630], "gas's_bonds_Å": [1.223], "nearest_contacts_Å": "O···O 2.70, O···W 2.74, O···O 2.84, O···O 2.88, O···O 2.90, O···O 2.99", "gas's_Bader_charge": 0.0, "gas's_share_of_its_free_spin": 0.98, "from_its_centre_to_the_untouched_film's_nearest_atom_Å": 2.49, "film's_largest_move_Å": "O 0.29", "film's_strain_energy_eV": 0.06, "film's_bonds_changed": "none", "gas's_atoms_from_its_centre_Å": "O -0.44 0.38 0.20; O 0.44 -0.38 -0.20", "film's_atoms_within_4_Å_of_that_centre": "O -2.09 -1.61 -0.60; O 1.71 2.15 -0.39; O -0.42 -1.34 2.54; O 0.24 1.20 2.88; W -1.44 0.30 2.76; O -0.47 3.31 0.78; O -2.83 -0.58 1.87; O -2.19 1.90 2.16; O -2.21 0.98 -2.70; W 1.32 3.40 0.69; O 3.71 -0.15 -0.77; W -3.15 -2.05 0.65; O -2.97 2.37 -0.40"}}, "cell 3": {"energy_above_the_free_gas_eV": {"r²SCAN+rVV10": -0.34, "rev-vdW-DF2": -0.26, "PBE0-D3(BJ)": -0.26, "r²SCAN": -0.15}, "r²SCAN+rVV10": {"zero-point_energy_above_the_free_gas's_eV": 0.02, "gas's_wavenumbers_per_cm": [30, 60, 80, 100, 140, 1630], "gas's_bonds_Å": [1.224], "nearest_contacts_Å": "O···O 2.86, O···W 2.88, O···O 2.91, O···O 3.06, O···O 3.10, O···O 3.17", "gas's_Bader_charge": 0.01, "gas's_share_of_its_free_spin": 0.99, "from_its_centre_to_the_untouched_film's_nearest_atom_Å": 2.96, "film's_largest_move_Å": "O 0.10", "film's_strain_energy_eV": 0.02, "film's_bonds_changed": "none", "gas's_atoms_from_its_centre_Å": "O 0.02 0.39 0.47; O -0.02 -0.39 -0.47", "film's_atoms_within_4_Å_of_that_centre": "O 2.89 0.17 0.87; O 1.64 -1.77 1.91; O -1.00 -2.43 1.65; W 1.86 -0.07 2.63; O 0.19 0.00 3.30; O -2.69 -0.34 -2.19; O -3.53 -0.27 0.48; O -2.68 -2.47 -0.57; O -2.53 1.99 2.12; O 2.14 1.75 2.71"}}}, "run_times": ["r²SCAN+rVV10 relaxation and vibrations of the free gas, in VASP (2 atoms): 442 s on 16 vCPUs (AMD EPYC).", "single points in r²SCAN+rVV10, then rev-vdW-DF2, then r²SCAN, then PBE0-D3(BJ), in VASP, 10 runs (2 to 110 atoms): 340 to 12,693 s each on 16 vCPUs (AMD EPYC, Intel Xeon).", "r²SCAN+rVV10 relaxation of the film alone, in VASP, 3 runs (108 atoms): 935 to 4,191 s each on 16 vCPUs (AMD EPYC, Intel Xeon).", "the search for sites and paths with the learned potential PET-MAD-S 1.6, 3 runs (110 atoms): 4,638 to 8,355 s each on 16 vCPUs (AMD EPYC, Intel Xeon).", "r²SCAN+rVV10 relaxation of the gas at a site, in VASP, 12 runs (110 atoms): 1,812 to 6,427 s each on 16 vCPUs (AMD EPYC, Intel Xeon).", "r²SCAN+rVV10 search for the saddle at a top, in VASP, 39 runs (110 atoms): 2,614 to 24,934 s each on 16 vCPUs (AMD EPYC, Intel Xeon).", "a search for the saddle at a top, in VASP, with no result as it passed its time limit, 5 runs: 28,804 s each on 16 vCPUs (AMD EPYC, Intel Xeon).", "r²SCAN+rVV10 search for the saddle at a top, in VASP, 5 runs (110 atoms): 8,392 to 23,074 s each on 32 vCPUs (AMD EPYC, Intel Xeon).", "r²SCAN+rVV10 relaxations from both sides of the highest top, in VASP, 3 runs (110 atoms): 8,581 to 10,014 s each on 16 vCPUs (AMD EPYC, Intel Xeon).", "single points in r²SCAN+rVV10, in VASP, 6 runs (108 atoms): 737 to 1,304 s each on 16 vCPUs (AMD EPYC, Intel Xeon).", "r²SCAN+rVV10 vibrations of the gas in the held film, in VASP, 6 runs (110 atoms): 2,618 to 4,856 s each on 16 vCPUs (AMD EPYC, Intel Xeon)."]}